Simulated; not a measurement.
{"material": "amorphous SiO₂/largely crystalline HfO₂ with an oxide layer of 75% Lu and 25% Ba", "family": "dipole layers between amorphous silica and largely crystalline hafnia", "design": {"dopant": "Lu", "codopant": "Ba", "share": 25}, "added_cations_1e14_per_cm2": {"Ba": 1.81, "Lu": 5.44}, "method": "Learned potentials made this structure. NEP89 quenched the two films, and PET-MAD relaxed them, and then, with every mass set to 25 u, melted the middle of the stack at 5000 K, held it at 3200 K for 4.5 ps, cooled it to 1400 K in 9 ps and then to 100 K, and relaxed it. r²SCAN at 500 eV (PAW, Γ point, dipole correction) then relaxed it for up to 12 steps, towards 0.12 eV/Å. Atoms tagged 0 stayed where the potentials put them, and those tagged 2 moved as one body. The undoped stacks' and crystalline oxides' values were calculated beforehand in the DFT code, with the same PAW files. A threshold shift is the vacuum step of a blank, which is the same stack with a layer of HfO₂, less this stack's.", "check_against_measurements": "This method missed its check: for six elements, differences between mean shifts were 0.32 V off, where 0.25 was allowed and predicting no change gives 0.44. That supports a large change's direction, and not its size. The other quantities are unchecked. No measured shift was compared for Ba. No measured shift was compared for Lu.", "limits": "There is no silicon channel, gate metal or fixed charge, and the layer was put at the interface by hand. The potentials have no explicit long-range electrostatics. PET-MAD's energies favour large dipoles more than r²SCAN's do, so it probably exaggerates differences between layers. The slab's free faces can set its gap. The melt's height is fixed by an assumed volume for each oxide, which the added thickness mostly repeats.", "note": "This is one small glass. Its step scatters from glass to glass by 0.6 to 1.2 V, depending on the layer, so only the mean of many is a prediction. A state's shares are as the DFT code divides it among the atoms, and another division would give other shares.", "zero_of_the_shifts": "The blank only adds HfO₂ to HfO₂, which should shift nothing, yet its vacuum step lies 0.26 ± 0.05 V from that of the stack with no layer, for an unknown cause. So the zero of these shifts is unsure by about that much, and those from the blank were mostly more negative than the measured ones.", "threshold_shift_of_all_cells_V": {"mean": -0.548, "standard_error": 0.073, "cells": 128, "mean_from_the_stack_with_no_layer": -0.284}, "r2SCAN": {"vacuum_step_hafnia_less_silica_eV": 0.229, "slab_gap_eV": 3.759, "highest_filled_state_shares": {"O": 0.95, "Si": 0.0, "Hf": 0.05, "Lu": 0.0, "Ba": 0.0}, "lowest_empty_state_shares": {"O": 0.67, "Si": 0.11, "Hf": 0.07, "Lu": 0.06, "Ba": 0.1}, "threshold_shift_V": -1.851, "largest_force_left_eV_per_angstrom": 0.072, "dopants": {"Ba": {"effective_coordination_number": 4.04, "oxygen_bond_angstrom": 2.695, "share_of_its_oxygens_on_Si": 0.44, "share_of_its_oxygens_on_Hf": 0.89}, "Lu": {"effective_coordination_number": 5.33, "oxygen_bond_angstrom": 2.201, "share_of_its_oxygens_on_Si": 0.31, "share_of_its_oxygens_on_Hf": 0.77}}, "Si_O_Si_bridges": 42, "oxygens_on_one_Si": 12, "O_O_bonds": 0}, "structure_from_the_learned_potentials": {"cell_angstrom": [10.5, 10.5, 29.0], "elements": "O Si O Si O O O Si Si Si Si O O O O O O O Si O O O O O O O O Si Si O O O Si Si Si Si O O O O O Si O Si Si O O Si O O O Si Si Si O O Si O O O O O O O O O O Si Si O O Si O O O O Hf O Hf O Hf O O O O O O O Hf O O O O Hf O Hf Hf Hf Hf Hf O O O O O O O O Hf Hf O O O O O O O O Hf Hf O O Hf O Hf O O Hf O Hf O Hf O O Hf O Hf O Hf Hf O Hf O O O Lu O Lu O Lu Ba Ba Lu O O O Lu Lu O O O O O", "tags": "1110001101110111100011001101110100101100111100011110000000010000010000011221121111111212211212212211222212111121112221121222222221121121221211221111111111111111111", "positions_angstrom": [[0.524, 5.386, 11.776], [3.865, 9.605, 16.842], [6.709, 2.4, 9.974], [8.991, 2.382, 6.308], [5.299, 9.043, 7.207], [9.316, 6.219, 5.222], [5.456, 4.622, 18.102], [9.594, 2.076, 10.955], [4.609, 7.704, 7.79], [0.35, 4.786, 10.272], [6.616, 2.254, 11.598], [1.829, 10.031, 10.183], [9.418, 9.768, 7.569], [9.927, 3.455, 10.224], [6.971, 5.538, 9.616], [5.617, 6.222, 11.644], [4.301, 5.095, 9.593], [3.86, 3.095, 8.095], [1.38, 1.75, 6.667], [6.755, 5.609, 5.214], [2.912, 3.8, 18.47], [4.942, 7.548, 9.408], [10.026, 8.776, 5.221], [5.055, 3.831, 5.956], [5.999, 3.611, 12.274], [8.946, 1.074, 9.834], [8.08, 2.36, 7.662], [5.494, 6.096, 10.022], [0.926, 6.629, 12.769], [1.44, 7.866, 11.765], [10.437, 7.407, 7.42], [8.318, 2.296, 12.012], [5.292, 5.45, 5.888], [2.692, 6.386, 6.239], [2.565, 0.758, 9.376], [8.342, 5.941, 8.848], [7.582, 5.227, 13.426], [9.8, 5.77, 9.529], [0.071, 2.704, 6.58], [8.96, 0.892, 5.603], [1.792, 4.437, 9.599], [2.172, 2.019, 12.029], [0.814, 9.464, 15.158], [0.716, 9.125, 11.002], [9.948, 10.167, 6.071], [8.339, 5.241, 7.407], [8.464, 3.611, 5.389], [7.601, 1.499, 8.942], [10.362, 9.851, 12.155], [2.901, 1.802, 10.58], [2.57, 3.346, 12.762], [4.161, 2.634, 6.573], [5.199, 0.071, 7.722], [8.218, 5.172, 5.788], [0.951, 0.298, 6.069], [2.693, 2.35, 5.901], [10.4, 7.28, 5.789], [2.547, 5.174, 7.332], [3.906, 0.121, 8.7], [10.258, 8.609, 9.838], [8.208, 7.57, 8.688], [5.4, 6.366, 7.255], [3.919, 6.022, 5.205], [6.625, 0.3, 8.43], [1.715, 1.569, 8.23], [0.483, 1.83, 11.793], [4.995, 1.237, 6.596], [9.597, 8.398, 8.419], [3.162, 4.442, 8.66], [3.12, 7.67, 7.133], [1.366, 6.71, 5.387], [6.068, 5.167, 12.849], [2.946, 8.919, 18.073], [1.942, 9.681, 23.791], [1.943, 6.183, 23.795], [5.964, 0.928, 12.148], [1.85, 5.621, 18.129], [1.94, 2.681, 23.792], [9.422, 0.763, 19.634], [0.435, 6.05, 19.91], [1.8, 0.066, 18.576], [3.15, 6.193, 19.506], [2.951, 0.441, 16.527], [5.709, 6.157, 20.103], [3.848, 8.554, 15.566], [4.347, 4.434, 21.782], [0.176, 1.099, 17.91], [9.596, 4.439, 21.78], [3.092, 7.932, 23.367], [5.588, 9.631, 20.174], [8.502, 7.135, 17.275], [9.6, 7.931, 21.782], [10.096, 1.746, 14.554], [3.089, 0.932, 23.364], [6.867, 0.934, 21.978], [4.376, 4.51, 19.72], [0.506, 9.681, 22.262], [5.757, 6.183, 22.266], [6.99, 5.981, 18.318], [6.488, 3.401, 16.765], [9.593, 0.938, 21.779], [1.622, 4.434, 21.977], [9.633, 9.685, 23.73], [9.631, 2.686, 23.731], [2.952, 5.956, 16.356], [9.634, 6.183, 23.737], [0.697, 9.922, 20.071], [0.721, 7.244, 17.459], [9.561, 4.436, 19.598], [0.594, 0.251, 13.784], [6.871, 4.434, 21.976], [10.284, 2.62, 20.115], [8.015, 4.075, 18.223], [5.424, 1.947, 17.589], [4.343, 0.933, 21.781], [7.194, 6.183, 23.794], [4.384, 9.684, 23.739], [1.958, 3.091, 15.901], [3.472, 2.412, 17.081], [8.338, 0.934, 23.363], [6.772, 5.419, 16.145], [4.384, 6.181, 23.735], [8.343, 7.932, 23.366], [1.626, 7.932, 21.976], [3.089, 4.431, 23.366], [7.19, 2.685, 23.793], [6.874, 7.932, 21.977], [5.753, 2.684, 22.265], [7.192, 9.682, 23.792], [9.727, 7.562, 18.874], [0.255, 4.375, 17.97], [5.754, 9.682, 22.266], [5.458, 2.784, 20.198], [9.037, 9.39, 18.813], [0.504, 2.684, 22.262], [4.629, 3.391, 15.727], [8.341, 4.434, 23.365], [1.618, 0.932, 21.975], [5.519, 0.951, 19.365], [0.506, 6.184, 22.266], [7.62, 2.293, 15.6], [5.261, 6.809, 15.737], [4.349, 7.939, 21.784], [4.38, 2.683, 23.734], [2.195, 6.305, 13.727], [4.491, 7.921, 19.526], [5.57, 7.327, 17.662], [8.557, 3.227, 14.034], [2.421, 0.693, 12.991], [8.539, 6.366, 15.102], [7.665, 9.884, 16.683], [4.606, 9.529, 12.704], [1.623, 7.563, 15.501], [3.32, 1.181, 19.002], [7.568, 1.087, 19.066], [8.42, 6.239, 19.707], [3.073, 4.411, 14.527], [10.461, 2.882, 16.469], [9.584, 4.489, 15.295], [10.315, 7.045, 13.892], [6.664, 7.861, 14.917], [5.272, 9.959, 17.499], [4.976, 5.531, 14.012]]}, "structure_after_r2SCAN": {"cell_angstrom": [10.5, 10.5, 29.0], "elements": "O Si O Si O O O Si Si Si Si O O O O O O O Si O O O O O O O O Si Si O O O Si Si Si Si O O O O O Si O Si Si O O Si O O O Si Si Si O O Si O O O O O O O O O O Si Si O O Si O O O O Hf O Hf O Hf O O O O O O O Hf O O O O Hf O Hf Hf Hf Hf Hf O O O O O O O O Hf Hf O O O O O O O O Hf Hf O O Hf O Hf O O Hf O Hf O Hf O O Hf O Hf O Hf Hf O Hf O O O Lu O Lu O Lu Ba Ba Lu O O O Lu Lu O O O O O", "tags": "1110001101110111100011001101110100101100111100011110000000010000010000011221121111111212211212212211222212111121112221121222222221121121221211221111111111111111111", "positions_angstrom": [[0.507, 5.341, 11.75], [3.98, 9.61, 16.61], [6.731, 2.399, 9.943], [8.991, 2.382, 6.308], [5.299, 9.043, 7.207], [9.316, 6.219, 5.222], [5.588, 4.658, 17.866], [9.647, 2.044, 10.881], [4.609, 7.704, 7.79], [0.349, 4.762, 10.242], [6.672, 2.25, 11.567], [1.817, 10.027, 10.128], [9.418, 9.768, 7.569], [9.955, 3.419, 10.133], [6.96, 5.522, 9.576], [5.658, 6.257, 11.598], [4.299, 5.104, 9.581], [3.86, 3.095, 8.095], [1.38, 1.75, 6.667], [6.755, 5.609, 5.214], [3.061, 3.791, 18.288], [4.948, 7.553, 9.392], [10.026, 8.776, 5.221], [5.055, 3.831, 5.956], [6.052, 3.622, 12.195], [8.969, 1.035, 9.782], [8.08, 2.36, 7.662], [5.497, 6.102, 9.994], [0.981, 6.609, 12.678], [1.481, 7.8, 11.625], [10.437, 7.407, 7.42], [8.378, 2.291, 11.924], [5.292, 5.45, 5.888], [2.692, 6.386, 6.239], [2.571, 0.752, 9.367], [8.342, 5.941, 8.848], [7.675, 5.266, 13.259], [9.795, 5.76, 9.52], [0.071, 2.704, 6.58], [8.96, 0.892, 5.603], [1.795, 4.434, 9.578], [2.227, 2.0, 11.971], [0.876, 9.472, 15.145], [0.75, 9.104, 10.971], [9.948, 10.167, 6.071], [8.339, 5.241, 7.407], [8.464, 3.611, 5.389], [7.613, 1.484, 8.934], [10.446, 9.812, 12.165], [2.952, 1.81, 10.526], [2.572, 3.359, 12.666], [4.161, 2.634, 6.573], [5.199, 0.071, 7.722], [8.218, 5.172, 5.788], [0.951, 0.298, 6.069], [2.693, 2.35, 5.901], [10.4, 7.28, 5.789], [2.547, 5.174, 7.332], [3.906, 0.121, 8.7], [10.233, 8.621, 9.839], [8.208, 7.57, 8.688], [5.4, 6.366, 7.255], [3.919, 6.022, 5.205], [6.625, 0.3, 8.43], [1.715, 1.569, 8.23], [0.543, 1.789, 11.687], [4.995, 1.237, 6.596], [9.597, 8.398, 8.419], [3.162, 4.442, 8.66], [3.12, 7.67, 7.133], [1.366, 6.71, 5.387], [6.143, 5.173, 12.762], [3.09, 8.889, 17.827], [2.162, 9.635, 23.552], [2.163, 6.137, 23.556], [6.07, 0.921, 12.144], [1.995, 5.621, 18.003], [2.16, 2.634, 23.552], [9.51, 0.738, 19.432], [0.62, 6.016, 19.734], [1.873, 0.009, 18.301], [3.326, 6.171, 19.341], [3.057, 0.43, 16.273], [5.9, 6.121, 19.878], [3.94, 8.554, 15.337], [4.567, 4.387, 21.542], [0.221, 1.033, 17.677], [9.817, 4.393, 21.541], [3.313, 7.886, 23.128], [5.789, 9.594, 19.921], [8.659, 7.155, 17.107], [9.82, 7.885, 21.543], [10.211, 1.77, 14.412], [3.31, 0.885, 23.125], [7.088, 0.888, 21.739], [4.55, 4.484, 19.503], [0.727, 9.635, 22.023], [5.978, 6.137, 22.027], [7.168, 5.969, 18.127], [6.575, 3.388, 16.578], [9.814, 0.892, 21.54], [1.842, 4.387, 21.738], [9.853, 9.639, 23.491], [9.851, 2.64, 23.492], [3.117, 5.989, 16.207], [9.855, 6.137, 23.498], [0.848, 9.841, 19.818], [0.869, 7.257, 17.341], [9.71, 4.403, 19.4], [0.721, 0.25, 13.753], [7.092, 4.388, 21.736], [10.427, 2.58, 19.865], [8.158, 4.054, 18.021], [5.505, 1.96, 17.411], [4.563, 0.886, 21.542], [7.414, 6.136, 23.555], [4.604, 9.638, 23.5], [2.026, 3.079, 15.756], [3.559, 2.386, 16.893], [8.559, 0.887, 23.124], [6.903, 5.418, 15.953], [4.604, 6.134, 23.496], [8.563, 7.886, 23.126], [1.847, 7.886, 21.736], [3.31, 4.384, 23.126], [7.411, 2.639, 23.553], [7.094, 7.885, 21.738], [5.974, 2.638, 22.026], [7.413, 9.636, 23.553], [9.884, 7.564, 18.773], [0.414, 4.376, 17.8], [5.975, 9.636, 22.027], [5.648, 2.762, 19.961], [9.095, 9.346, 18.726], [0.724, 2.637, 22.023], [4.716, 3.374, 15.542], [8.561, 4.387, 23.126], [1.838, 0.886, 21.736], [5.617, 0.927, 19.16], [0.726, 6.138, 22.026], [7.767, 2.314, 15.433], [5.335, 6.764, 15.62], [4.569, 7.892, 21.545], [4.601, 2.636, 23.495], [2.265, 6.293, 13.608], [4.654, 7.895, 19.31], [5.755, 7.348, 17.481], [8.697, 3.273, 13.887], [2.514, 0.683, 12.922], [8.626, 6.406, 14.961], [7.807, 9.838, 16.559], [4.945, 9.372, 12.844], [1.744, 7.575, 15.395], [3.388, 1.121, 18.768], [7.682, 1.078, 18.796], [8.595, 6.208, 19.527], [3.14, 4.406, 14.416], [10.517, 2.894, 16.343], [9.707, 4.547, 15.14], [10.402, 7.096, 13.79], [6.67, 7.86, 14.696], [5.392, 9.982, 17.227], [5.042, 5.504, 13.908]]}, "run_times": ["melt and quench of 2 cells with the learned potential PET-MAD, 64 runs (163 atoms): 1,997 to 6,034 s each on 4 vCPUs (AMD EPYC, Intel Xeon).", "r²SCAN relaxation, 128 runs (163 atoms): 150 to 2,032 s each on 16 vCPUs (AMD EPYC, Intel Xeon).", "HSE06 single point, 4 runs (163 atoms): 460 to 1,134 s each on 16 vCPUs (AMD EPYC, Intel Xeon)."]}